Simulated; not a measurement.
{"property": "formation energy and charge levels of a defect in a 2D semiconductor or insulator", "host": "monolayer GeS (puckered)", "formula": "GeS", "defect": "Au on a site of S", "symbol": "Au_S", "series": ["Atoms on a site of S, in monolayer GeS, with what is put in changing", "Monolayers with Au on the site of an anion, with the host changing"], "method": "Plane-wave PAW DFT in our DFT code, on a free-standing monolayer that repeats only in its plane, with no symmetry and no vibrations. r²SCAN+rVV10 made 75 rough relaxations in a cell of 48 sites at one k-point, from different sites, remade bonds, random moves and net spins, and from the lowest neutral shapes among 120 relaxations in a learned potential. The search had no starts from the learned potential PET-MAD. In 3,051 other cases its starts gave a neutral form over 0.1 eV (4% of a typical gap) below the other first starts' in 1.0%, and such a form of another defect in 2.4%. That test covered only neutral states. r²SCAN+rVV10 relaxed the lowest few at each charge in the main cell of 100 sites at Γ, and HSE06, which has no dispersion here, relaxed the lowest few of those, and each charge's shape at the next. r²SCAN+rVV10 also tried HSE06's lowest. rev-vdW-DF2 relaxed only r²SCAN+rVV10's lowest, or failing that HSE06's. Each of these three functionals has its own lattice, which is held. Forces were brought under 0.025 eV/Å. The charges from −2 to +2 were tried. The screened hybrid is a single point on HSE06's structure. It is r²SCAN with a share of exact exchange that follows the sheet's calculated screening, from 12% at short range to 100% at long range. Spin–orbit coupling is only in the values that name it, which are single points with any moment along the normal. Each listed charge's lowest state in the main cell was tested by our DFT code's search for lower electronic states. A charged cell is corrected to a lone defect by our own form of the dielectric-slab correction (after Komsa and others, Phys. Rev. X 4, 031044), with r²SCAN+rVV10's static polarisabilities and the far atoms' potentials.", "lab_check_and_known_error": "This kind missed its lab check for levels, sites and ionisation energies, and passed it for the type of doping. The levels were measured by tunnelling in Mo and W dichalcogenides on substrates, while these sheets are free, and are themselves uncertain by 0.1 to 0.35 eV. With spin–orbit shifts added, HSE06's one-electron levels missed 21 measured depths by 0.30 eV on average (14% of the gap, against a mark of 10%), mostly by being shallower, and ordered 87% of clearly different pairs rightly. Its charge transition levels missed 12 by 0.29 eV (15%), the screened hybrid's by 0.27 (14%), and both ordered only 55% rightly. HSE06 had the measured type of doping in 24 of 26 cases, and the site, shape or spin in 10 of 14, some of them measured on thicker crystals, and two hosts' ionisation energies missed by 3% on average. Before doubtful measurements were set aside those were 25 of 29, 10 of 15 and, for three hosts, 6%. No formation energy was checked against a measurement. In r²SCAN+rVV10, and mostly in Mo and W dichalcogenides, a cell about twice as large moved formation energies and levels by 0.02 eV on average (under 1% of the mean energy or gap), though a shallow carrier's can move by 0.2. In that functional VASP repeated 49 formation energies to 0.02 eV on average (0.7% of their mean size), and 99 levels to under 0.01 eV (0.3% of the gap). In 59 cases from across this kind, a search with three times the starts found an HSE06 state that was over 0.1 eV lower (4% of a typical gap) at 10 of 195 charges, by up to 0.85 eV, though at none in a Mo or W dichalcogenide.", "definitions": "A defect counts as named while its guests stay near their sites and no other atom leaves its own by most of a bond. Other defects of the same atoms, such as swaps, weren't searched in full. Charge transition levels are thermodynamic, between the lowest shapes and spins found at each charge, and include the weakly screened energy of charging a sheet in vacuum. Of the band gaps, only the screened hybrid's and G₀W₀'s have that energy too, so a level just beyond another method's edge (a negative depth) can be inside a free sheet's gap. The screened hybrid's depths can be a few tenths of an eV too large, as its gap is mostly wider than G₀W₀'s and lacks spin–orbit coupling. A substrate or a dielectric would narrow the gap, and make donors and acceptors shallower. A carrier spreads over the cell if its mean weight on the outer half of the atoms is over 60% of that on all. A charge that is only such a carrier isn't counted, and a method that doesn't hold a charge has no value for its levels. A defect that is positive at mid-gap acts as a donor, and one that is negative as an acceptor, while a neutral one may still be a deep trap. There two charges are given where a level lies within 0.1 eV, and a neutral defect's spread carrier counts as given up. The screening length is 2π times the in-plane polarisability. One-electron levels are Kohn–Sham eigenvalues above that method's valence band, aligned by the far atoms with no charge correction. They're among the ten bands on either side of the last filled one, less those that spread over the cell. Without spin or spin–orbit coupling each holds two electrons. HSE06's solid reservoirs have r²SCAN+rVV10's cells, which are scaled to its own minimum unless they hold layers, chains or molecules. In a limit that is rich in one of the host's elements, the monolayer sets the other's, and no further compound is considered. A method in which the monolayer is unstable against its elements has no such limits. Heights count from the bent sheet, and nearest atoms are in Å from the defect's middle, with z along the normal. Moments are Hirshfeld's. A small v is a vacancy.", "notes": ["Au_S(-2) fits the model of its charge poorly, so its correction is less sure.", "At the charge +2, r²SCAN+rVV10 didn't hold a further hole at the defect.", "In the screened hybrid the charge -2 isn't listed as stable, since it's the lowest only at Fermi levels where the perfect sheet itself traps carriers, or within 0.05 eV of those."], "host_values": {"lattice_constants_Å": {"HSE06": [3.543, 4.653], "r²SCAN+rVV10": [3.533, 4.606], "rev-vdW-DF2": [3.67, 4.376]}, "bonds_in_HSE06_Å": {"Ge–S": [2.4, 2.41]}, "band_gap_eV": {"HSE06": 2.46, "screened hybrid": 3.46, "r²SCAN+rVV10": 1.98, "rev-vdW-DF2": 1.65, "r²SCAN+rVV10 with spin–orbit coupling": 1.96, "G₀W₀ from r²SCAN, on HSE06's structure": 3.44}, "valence_band_from_the_vacuum_eV": {"HSE06": -5.59, "screened hybrid": -6.14, "r²SCAN+rVV10": -5.34, "rev-vdW-DF2": -5.16, "r²SCAN+rVV10 with spin–orbit coupling": -5.34}, "static_screening_length_in_r²SCAN+rVV10_Å": 34.8, "carriers_trapped_by_the_perfect_sheet": {"about": "In the same cells and methods, the sheet with no defect was searched for a pair of holes or of electrons that traps itself, from joined atoms and broken bonds, and in HSE06 for a single carrier, from a few distortions. A positive depth means that they are lower trapped than in the band, and a negative one that the state is metastable. No barrier to trapping was calculated, and none of this was checked against a measurement.", "states": [{"carriers": "an electron", "structure_in_HSE06": "No bond is made or broken. The sheet bends by 0.1 Å across the cell. The largest moment is 0.28 μB, on Ge.", "transition": "(0/-1)", "below_the_conduction_band_eV": {"HSE06": -0.33, "screened hybrid": 0.19}}, {"carriers": "two electrons", "structure_in_HSE06": "One S lies 0.87 Å outwards and 0.64 Å sideways from a site of S, with 2 Ge at 2.31 Å. From it, that site's other neighbours are 1 Ge at 3.06 Å. Of the host's atoms, these have drawn apart: Ge–S from 2.41 to 3.12 Å and Ge–S from 2.41 to 3.13 Å. The sheet bends by 0.4 Å across the cell.", "transition": "(0/-2)", "below_the_conduction_band_eV": {"HSE06": -0.29, "screened hybrid": 0.2, "r²SCAN+rVV10": -0.5}}, {"carriers": "a hole", "structure_in_HSE06": "No bond is made or broken. The sheet bends by 0.2 Å across the cell. The largest moment is 0.40 μB, on Ge.", "transition": "(+1/0)", "above_the_valence_band_eV": {"HSE06": -0.45, "screened hybrid": 0.01}}, {"carriers": "two holes", "structure_in_HSE06": "One S lies 0.40 Å outwards and 1.13 Å sideways from a site of S, with 3 Ge at 2.27, 2.50 and 2.58 Å. From it, that site's other neighbours are 1 Ge at 4.03 Å. The sheet bends by 0.5 Å across the cell.", "transition": "(+2/0)", "above_the_valence_band_eV": {"HSE06": -0.61, "screened hybrid": -0.24, "r²SCAN+rVV10": -0.97}}]}, "formation_energy_eV_per_formula_unit": {"HSE06": -0.44, "r²SCAN+rVV10": -0.32, "rev-vdW-DF2": -0.46}}, "formation_energy_when_neutral_eV": {"from fcc Au and α-S": {"HSE06": 2.09, "r²SCAN+rVV10": 2.14, "rev-vdW-DF2": 1.86}, "on the two limits": "They are lower bounds, since a guest's own compounds with the host's elements may form first, which can raise them by several eV.", "Ge-rich, with Au from fcc Au": {"HSE06": 1.64, "r²SCAN+rVV10": 1.82, "rev-vdW-DF2": 1.4}, "S-rich, with Au from fcc Au": {"HSE06": 2.09, "r²SCAN+rVV10": 2.14, "rev-vdW-DF2": 1.86}}, "charge_with_the_Fermi_level_at_mid_gap": {"HSE06": "0", "screened hybrid": "0", "r²SCAN+rVV10": "0", "rev-vdW-DF2": "+1 or 0"}, "charges_stable_within_the_gap": {"HSE06": [1, 0, -1], "screened hybrid": [1, 0, -1]}, "charge_transition_levels": [{"transition": "(+1/0)", "from_the_vacuum_eV": {"HSE06": -4.51, "screened hybrid": -4.64, "r²SCAN+rVV10": -4.56, "rev-vdW-DF2": -4.4, "r²SCAN+rVV10 with spin–orbit coupling": -4.59}, "above_the_valence_band_eV": {"HSE06": 1.08, "screened hybrid": 1.5, "r²SCAN+rVV10": 0.78, "rev-vdW-DF2": 0.76, "r²SCAN+rVV10 with spin–orbit coupling": 0.74}, "below_the_conduction_band_eV": {"HSE06": 1.38, "screened hybrid": 1.96, "r²SCAN+rVV10": 1.2, "rev-vdW-DF2": 0.89, "r²SCAN+rVV10 with spin–orbit coupling": 1.21}}, {"transition": "(0/-1)", "from_the_vacuum_eV": {"HSE06": -3.81, "screened hybrid": -3.86, "r²SCAN+rVV10": -3.79, "rev-vdW-DF2": -3.79, "r²SCAN+rVV10 with spin–orbit coupling": -3.82}, "above_the_valence_band_eV": {"HSE06": 1.78, "screened hybrid": 2.28, "r²SCAN+rVV10": 1.54, "rev-vdW-DF2": 1.36, "r²SCAN+rVV10 with spin–orbit coupling": 1.51}, "below_the_conduction_band_eV": {"HSE06": 0.67, "screened hybrid": 1.18, "r²SCAN+rVV10": 0.44, "rev-vdW-DF2": 0.29, "r²SCAN+rVV10 with spin–orbit coupling": 0.44}}, {"transition": "(-1/-2)", "from_the_vacuum_eV": {"HSE06": -2.73, "screened hybrid": -2.83, "r²SCAN+rVV10": -2.74, "rev-vdW-DF2": -2.75, "r²SCAN+rVV10 with spin–orbit coupling": -2.77}, "above_the_valence_band_eV": {"HSE06": 2.86, "screened hybrid": 3.32, "r²SCAN+rVV10": 2.59, "rev-vdW-DF2": 2.41, "r²SCAN+rVV10 with spin–orbit coupling": 2.56}, "below_the_conduction_band_eV": {"HSE06": -0.4, "screened hybrid": 0.14, "r²SCAN+rVV10": -0.61, "rev-vdW-DF2": -0.75, "r²SCAN+rVV10 with spin–orbit coupling": -0.61}, "notes_on_the_results": {"caution": ["In HSE06 and the screened hybrid the perfect sheet's own level for trapped electrons is deeper than this one or within 0.2 eV of it, so in this step the defect holds them little better, if at all."]}}], "agreement_of_the_methods": "HSE06, r²SCAN+rVV10 and rev-vdW-DF2 agree on the sign of the formation energy from the elements, and span 0.28 eV, or 13% of the largest. HSE06, screened hybrid, r²SCAN+rVV10 and rev-vdW-DF2 agree on its charge at mid-gap, though a level lies close to there. From the vacuum, the 4 functionals' (+1/0) levels span 0.24 eV, or 10% of HSE06's gap. From the vacuum, the 4 functionals' (0/-1) levels span 0.07 eV, or 3% of HSE06's gap. From the vacuum, the 4 functionals' (-1/-2) levels span 0.10 eV, or 4% of HSE06's gap.", "states": [{"charge": 1, "method": "HSE06", "net_spin_μB": 0, "structure": "One Au lies 0.29 Å outwards and 0.55 Å sideways from a site of S, with 5 Ge at 2.62 (×2), 2.64 and 2.82 (×2) Å. The sheet bends by 0.4 Å across the cell.", "Bader_charges_e": ["Au -0.45"], "one_electron_levels_in_the_gap_eV": {"HSE06": ["1.77: empty, 60% on Ge, 27% on S, 14% on Au", "1.93: empty, 59% on Ge, 26% on S, 15% on Au", "2.43: empty, 56% on Ge, 30% on S, 15% on Au"], "r²SCAN+rVV10 with spin–orbit coupling": ["1.22 (×2): empty", "1.48 (×2): empty", "1.91 (×2): empty"]}, "charge_correction_eV": 0.66, "nearest_atoms": ["Au 0.00 0.00 0.95", "Ge 1.74 1.96 1.03", "Ge -1.74 1.96 1.03", "Ge 0.00 -0.12 -1.69", "Ge 1.67 -2.27 0.75", "Ge -1.67 -2.26 0.75", "S -1.78 -1.72 -1.57", "S 1.78 -1.72 -1.57", "S 3.56 0.50 0.65", "S -3.56 0.50 0.65", "S 1.75 2.81 -1.16", "S -1.75 2.81 -1.16"]}, {"charge": 0, "method": "HSE06", "net_spin_μB": 1, "structure": "One Au lies 0.21 Å outwards and 0.53 Å sideways from a site of S, with 5 Ge at 2.57, 2.60, 2.64, 2.75 and 2.95 Å. The sheet bends by 0.4 Å across the cell.", "largest_moments_μB": ["Ge 0.33", "Au 0.15", "Ge 0.12", "Ge 0.06"], "Bader_charges_e": ["Au -0.55"], "one_electron_levels_in_the_gap_eV": {"HSE06": ["1.06: up, filled, 59% on Ge, 26% on S, 15% on Au", "2.11: up, empty, 58% on Ge, 27% on S, 15% on Au", "1.88: down, empty, 60% on Ge, 26% on S, 14% on Au", "2.22: down, empty, 58% on Ge, 27% on S, 15% on Au"], "r²SCAN+rVV10 with spin–orbit coupling": ["0.92: filled", "1.38: empty", "1.62: empty", "1.75: empty"]}, "nearest_atoms": ["Au 0.00 0.00 0.93", "Ge -1.85 1.78 1.11", "Ge 1.72 1.95 1.35", "Ge -0.26 -0.31 -1.64", "Ge 1.47 -2.31 0.71", "Ge -1.87 -2.28 0.74", "S 1.64 2.79 -0.89", "S 3.45 0.39 0.75", "S -1.86 2.77 -1.04", "S 1.63 -1.82 -1.58", "S -3.71 0.34 0.61"]}, {"charge": -1, "method": "HSE06", "net_spin_μB": 0, "structure": "One Au lies 0.10 Å outwards and 0.45 Å sideways from a site of S, with 5 Ge at 2.57, 2.62 (×2), 2.71 and 2.84 Å. Of the host's atoms, these have drawn apart: Ge–S from 2.41 to 3.10 Å. The sheet bends by 0.4 Å across the cell.", "Bader_charges_e": ["Au -0.64"], "one_electron_levels_in_the_gap_eV": {"HSE06": ["1.01: up, filled, 62% on Ge, 26% on S, 12% on Au", "2.18: up, empty, 58% on Ge, 26% on S, 15% on Au", "1.01: down, filled, 62% on Ge, 26% on S, 12% on Au", "2.18: down, empty, 58% on Ge, 26% on S, 15% on Au"], "r²SCAN+rVV10 with spin–orbit coupling": ["0.92 (×2): filled", "1.73 (×2): empty"]}, "charge_correction_eV": 0.64, "nearest_atoms": ["Au 0.00 0.00 0.88", "Ge 1.79 1.86 1.32", "Ge -1.67 1.92 1.45", "Ge 0.19 -0.59 -1.62", "Ge 1.61 -2.18 0.72", "Ge -1.54 -2.38 0.71", "S -3.41 0.30 0.78", "S 1.81 2.78 -0.88", "S -1.65 2.79 -0.80", "S 3.60 0.30 0.71", "S -1.74 -2.04 -1.61"], "next_states_found": [{"higher_by_eV": {"HSE06": 0.23}, "net_spin_μB": 2, "structure": "One Au lies 0.24 Å outwards and 0.46 Å sideways from a site of S, with 5 Ge at 2.54, 2.60 (×2) and 2.75 (×2) Å. The sheet bends by 0.4 Å across the cell."}]}, {"charge": -2, "method": "HSE06", "net_spin_μB": 1, "structure": "One Au lies 0.18 Å outwards and 0.38 Å sideways from a site of S, with 5 Ge at 2.53, 2.58 (×2) and 2.69 (×2) Å. Of the host's atoms, these have drawn apart: Ge–S from 2.41 to 3.05 Å and Ge–S from 2.41 to 3.12 Å. The sheet bends by 0.5 Å across the cell.", "largest_moments_μB": ["Ge 0.22", "Ge 0.16", "Au 0.14", "Ge 0.09", "Ge 0.06"], "Bader_charges_e": ["Au -0.75"], "one_electron_levels_in_the_gap_eV": {"HSE06": ["1.01: up, filled, 62% on Ge, 26% on S, 13% on Au", "1.53: up, filled, 60% on Ge, 25% on S, 15% on Au", "1.26: down, filled, 62% on Ge, 24% on S, 14% on Au", "2.22: down, empty, 61% on Ge, 26% on S, 13% on Au"], "r²SCAN+rVV10 with spin–orbit coupling": ["0.94: filled", "1.13: filled", "1.42: filled", "1.81: empty"]}, "charge_correction_eV": 2.55, "nearest_atoms": ["Au 0.00 0.00 1.11", "Ge 1.90 1.71 1.51", "Ge -1.86 1.72 1.59", "Ge 0.05 -0.57 -1.36", "Ge -1.51 -2.21 0.92", "Ge 1.56 -2.18 0.91", "S -1.74 2.68 -0.64", "S 1.79 2.68 -0.69", "S -3.62 0.17 0.85", "S 3.68 0.18 0.80"]}], "lowest_neutral_shapes_of_the_search": [{"method": "r²SCAN+rVV10, roughly, in the small cell", "above_the_lowest_eV": 0.0, "net_spin_μB": 1, "structure": "One Au lies 0.15 Å outwards and 0.43 Å sideways from a site of S, with 5 Ge at 2.57, 2.60 (×2) and 2.88 (×2) Å. The sheet bends by 0.2 Å across the cell."}, {"method": "r²SCAN+rVV10, roughly, in the small cell", "above_the_lowest_eV": 0.94, "net_spin_μB": 1, "structure": "One Ge lies 0.90 Å inwards and 1.34 Å sideways from a site of S, with 2 S at 2.39 Å, 1 Au at 2.53 Å and 1 Ge at 2.66 Å. From it, that site's other neighbours are 1 Ge at 3.47 Å. One Au lies 0.82 Å outwards and 0.60 Å sideways from a site of S, with 4 Ge at 2.53, 2.55, 2.70 and 2.99 Å. A site of Ge is empty, and around it S–S is 3.63 Å, against 3.53 Å in the perfect sheet. Those two sites are 2.40 Å apart. The sheet bends by 0.3 Å across the cell."}], "run_times": ["r²SCAN+rVV10 single point in our DFT code (48 atoms): 17 s on 4 vCPUs (AMD EPYC).", "r²SCAN+rVV10 rough relaxations of the search, up to eight in turn, in our DFT code, 16 runs (48 atoms): 47 to 2,293 s each on 4 vCPUs (AMD EPYC 9755).", "relaxations with a learned potential, and not DFT (48 atoms): 9 s on one shared H100.", "r²SCAN+rVV10 single point in our DFT code, 6 runs (100 atoms): 32 to 145 s each on 16 vCPUs (AMD EPYC, AMD EPYC 9755, Intel Xeon, Intel Xeon 6975P-C).", "r²SCAN+rVV10 relaxation in our DFT code, 8 runs (100 atoms): 140 to 445 s each on 16 vCPUs (AMD EPYC 9755).", "HSE06 single point in our DFT code (100 atoms): 12 s on one H200.", "HSE06 relaxation in our DFT code, 15 runs (100 atoms): 13 to 43 s each on one H100.", "HSE06 search for a lower electronic state in our DFT code, 4 runs (100 atoms): 29 to 35 s each on one H100.", "r²SCAN+rVV10 search for a lower electronic state in our DFT code, 4 runs (100 atoms): 296 to 403 s each on 16 vCPUs (AMD EPYC 9755).", "screened hybrid single point in our DFT code (100 atoms): 23 s on one H200.", "screened hybrid single point with a search for a lower electronic state in our DFT code, 4 runs (100 atoms): 35 to 89 s each on one H100.", "rev-vdW-DF2 single point in our DFT code (100 atoms): 49 s on 16 vCPUs (Intel Xeon).", "rev-vdW-DF2 relaxation with a search for a lower electronic state in our DFT code, 4 runs (100 atoms): 125 to 383 s each on 16 vCPUs (AMD EPYC 9755).", "r²SCAN+rVV10 spin–orbit single point in our DFT code (100 atoms): 9 s on one H200.", "r²SCAN+rVV10 spin–orbit single point with a search for a lower electronic state in our DFT code, 4 runs (100 atoms): 15 to 27 s each on one H100."]}